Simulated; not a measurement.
{"material": "amorphous SiO₂/largely crystalline HfO₂ with an oxide layer of 75% Al and 25% La", "family": "dipole layers between amorphous silica and largely crystalline hafnia", "design": {"dopant": "Al", "codopant": "La", "share": 25}, "added_cations_1e14_per_cm2": {"Al": 5.44, "La": 1.81}, "method": "Learned potentials made this structure. NEP89 quenched the two films, and PET-MAD relaxed them, and then, with every mass set to 25 u, melted the middle of the stack at 5000 K, held it at 3200 K for 4.5 ps, cooled it to 1400 K in 9 ps and then to 100 K, and relaxed it. r²SCAN at 500 eV (PAW, Γ point, dipole correction) then relaxed it for up to 12 steps, towards 0.12 eV/Å. Atoms tagged 0 stayed where the potentials put them, and those tagged 2 moved as one body. The undoped stacks' and crystalline oxides' values were calculated beforehand in the DFT code, with the same PAW files. A threshold shift is the vacuum step of a blank, which is the same stack with a layer of HfO₂, less this stack's.", "check_against_measurements": "This method missed its check: for six elements, differences between mean shifts were 0.32 V off, where 0.25 was allowed and predicting no change gives 0.44. That supports a large change's direction, and not its size. The other quantities are unchecked. Measured with Al alone, in other stacks: +40 mV for each 10¹⁴/cm² (Suarez-Segovia et al., IEEE Electron Device Letters), and +0.12 V for 0.56 nm of its oxide (Zheng et al., IEEE Transactions on Electron Devices, 2022).", "limits": "There is no silicon channel, gate metal or fixed charge, and the layer was put at the interface by hand. The potentials have no explicit long-range electrostatics. PET-MAD's energies favour large dipoles more than r²SCAN's do, so it probably exaggerates differences between layers. The slab's free faces can set its gap. The melt's height is fixed by an assumed volume for each oxide, which the added thickness mostly repeats.", "note": "This is one small glass. Its step scatters from glass to glass by 0.6 to 1.2 V, depending on the layer, so only the mean of many is a prediction. A state's shares are as the DFT code divides it among the atoms, and another division would give other shares.", "zero_of_the_shifts": "The blank only adds HfO₂ to HfO₂, which should shift nothing, yet its vacuum step lies 0.26 ± 0.05 V from that of the stack with no layer, for an unknown cause. So the zero of these shifts is unsure by about that much, and those from the blank were mostly more negative than the measured ones. This layer's mean shift is negative from the blank and positive from the stack with no layer, so the calculation doesn't show which way it moves a threshold.", "threshold_shift_of_all_cells_V": {"mean": -0.22, "standard_error": 0.081, "cells": 126, "mean_from_the_stack_with_no_layer": 0.052}, "r2SCAN": {"vacuum_step_hafnia_less_silica_eV": -0.86, "slab_gap_eV": 4.196, "highest_filled_state_shares": {"Si": 0.0, "O": 0.96, "Hf": 0.04, "Al": 0.0, "La": 0.0}, "lowest_empty_state_shares": {"Si": 0.03, "O": 0.47, "Hf": 0.31, "Al": 0.03, "La": 0.16}, "threshold_shift_V": -0.533, "largest_force_left_eV_per_angstrom": 0.982, "dopants": {"Al": {"effective_coordination_number": 3.96, "oxygen_bond_angstrom": 1.769, "share_of_its_oxygens_on_Si": 0.23, "share_of_its_oxygens_on_Hf": 0.82}, "La": {"effective_coordination_number": 5.61, "oxygen_bond_angstrom": 2.47, "share_of_its_oxygens_on_Si": 0.29, "share_of_its_oxygens_on_Hf": 0.79}}, "Si_O_Si_bridges": 42, "oxygens_on_one_Si": 11, "O_O_bonds": 0}, "structure_from_the_learned_potentials": {"cell_angstrom": [10.5, 10.5, 29.0], "elements": "Si O O O O O O O O O Si Si O Si O O O O O Si O O Si Si Si O O Si O O O O O Si Si Si Si O O O Si O Si O O Si O Si O O O O O O O Si Si O O Si O Si Si O O Si O O O O O Si Hf Hf O Hf Hf O O O Hf O Hf O O O O O O O O O O O Hf Hf O O O O O O O O O O O Hf O O O Hf O Hf Hf O Hf O O Hf O Hf Hf O O Hf O O Hf O O Hf Hf O Hf O O O Hf O Hf O O Hf O O O Al O O La Al O La Al O O Al O O O Al Al O", "tags": "01001000000011111010000110011010001111010101011010101011001001100001111011121212221222222221112211222112122112121211121212221112211121211112122111111111111111111111", "positions_angstrom": [[1.001, 0.464, 6.379], [0.187, 0.625, 10.627], [0.733, 9.462, 5.752], [10.414, 1.648, 6.037], [4.802, 10.436, 13.096], [9.079, 9.995, 8.716], [3.467, 5.588, 7.591], [7.79, 6.24, 5.391], [2.524, 7.428, 5.766], [0.857, 7.606, 7.704], [3.625, 1.691, 6.842], [9.263, 5.832, 5.973], [6.317, 10.493, 15.235], [3.739, 0.302, 11.973], [0.969, 1.942, 12.745], [9.378, 4.531, 12.155], [7.556, 6.49, 11.72], [1.061, 4.887, 7.94], [3.211, 0.411, 15.397], [0.24, 6.236, 8.333], [2.949, 3.075, 7.329], [9.174, 3.035, 8.07], [0.988, 7.881, 6.101], [8.062, 4.984, 11.438], [2.794, 5.207, 11.051], [4.939, 6.402, 5.442], [7.831, 2.153, 6.013], [2.349, 2.866, 12.676], [10.381, 6.383, 9.877], [4.55, 7.909, 7.523], [5.476, 2.04, 10.367], [6.599, 3.22, 8.07], [0.977, 0.293, 7.984], [2.572, 4.368, 8.203], [6.563, 4.151, 13.97], [0.137, 10.185, 9.278], [0.71, 7.448, 10.773], [7.372, 8.967, 10.593], [10.41, 6.859, 5.381], [5.5, 7.877, 12.346], [3.802, 6.824, 6.558], [7.987, 2.338, 10.296], [9.294, 2.764, 6.447], [7.872, 4.788, 9.842], [5.089, 1.95, 6.175], [6.534, 7.644, 11.133], [2.942, 4.27, 9.734], [7.906, 3.385, 9.048], [1.812, 4.212, 11.912], [3.947, 0.714, 8.076], [3.484, 1.943, 12.033], [9.305, 6.053, 7.598], [2.232, 10.2, 12.185], [6.349, 5.993, 7.553], [2.156, 6.703, 10.893], [6.774, 2.214, 11.361], [7.565, 9.588, 9.046], [6.233, 4.165, 5.616], [0.779, 8.835, 9.935], [6.339, 5.727, 5.946], [6.504, 0.295, 8.821], [5.021, 0.759, 9.373], [0.742, 0.401, 12.159], [2.498, 0.951, 5.931], [7.126, 8.416, 8.028], [6.422, 2.822, 6.483], [9.533, 4.225, 5.721], [10.431, 7.611, 12.145], [5.711, 7.125, 9.835], [4.218, 5.383, 11.704], [4.26, 10.345, 10.486], [5.906, 7.376, 8.258], [2.998, 3.187, 18.316], [7.183, 0.537, 18.271], [7.791, 4.393, 17.712], [8.759, 7.17, 23.19], [3.74, 4.782, 15.342], [1.756, 8.424, 21.606], [1.267, 1.952, 18.342], [1.759, 0.449, 21.801], [3.508, 9.836, 22.09], [5.258, 8.424, 21.608], [4.88, 1.436, 15.65], [0.011, 6.02, 23.614], [3.508, 3.213, 23.561], [8.758, 5.697, 21.804], [0.008, 8.46, 23.563], [5.257, 3.173, 21.605], [7.004, 3.212, 23.56], [7.008, 8.462, 23.566], [3.51, 0.773, 23.614], [2.117, 4.811, 18.789], [3.478, 9.606, 19.919], [10.095, 6.466, 17.854], [3.508, 4.585, 22.09], [0.008, 9.834, 22.092], [5.131, 5.295, 16.604], [2.593, 3.45, 14.139], [0.009, 3.211, 23.559], [7.007, 0.772, 23.619], [1.759, 3.174, 21.605], [7.051, 4.699, 20.058], [10.127, 4.391, 19.77], [3.509, 6.022, 23.617], [8.645, 7.442, 15.433], [8.757, 8.424, 21.608], [5.26, 0.448, 21.8], [1.846, 0.215, 19.338], [3.188, 6.573, 14.044], [5.257, 5.699, 21.801], [2.196, 5.636, 16.17], [7.008, 9.835, 22.094], [4.784, 3.852, 19.044], [1.76, 7.169, 23.188], [5.183, 8.704, 19.417], [0.203, 1.378, 15.771], [8.417, 3.392, 19.439], [8.757, 0.448, 21.805], [5.555, 5.423, 13.981], [5.259, 1.92, 23.188], [8.457, 9.668, 17.282], [8.758, 1.92, 23.19], [5.258, 7.17, 23.19], [7.007, 6.023, 23.614], [8.89, 1.791, 18.147], [1.433, 10.314, 15.748], [5.72, 1.516, 17.421], [0.009, 0.772, 23.615], [1.759, 1.921, 23.188], [7.969, 4.453, 14.738], [0.108, 9.891, 19.939], [8.76, 5.708, 16.492], [7.007, 4.585, 22.09], [5.67, 2.924, 14.509], [0.009, 4.585, 22.089], [3.615, 2.997, 16.461], [6.86, 1.893, 19.784], [0.054, 6.092, 14.497], [7.208, 8.736, 16.102], [1.761, 5.699, 21.798], [9.709, 8.257, 13.828], [3.504, 8.463, 23.56], [8.757, 3.174, 21.606], [6.01, 5.39, 18.32], [5.008, 6.85, 19.176], [7.026, 9.623, 19.867], [1.64, 9.809, 17.611], [5.184, 2.4, 19.975], [6.878, 3.801, 12.221], [7.771, 9.051, 13.853], [10.352, 3.872, 14.06], [4.578, 6.52, 12.958], [3.579, 1.677, 19.617], [9.165, 8.224, 19.161], [0.487, 5.011, 18.326], [0.998, 8.451, 14.996], [7.375, 6.968, 17.488], [6.538, 10.282, 13.451], [10.318, 3.997, 16.922], [5.837, 9.321, 17.604], [7.086, 1.129, 12.463], [1.642, 6.762, 14.956], [10.367, 2.222, 17.248], [10.333, 10.148, 13.248]]}, "structure_after_r2SCAN": {"cell_angstrom": [10.5, 10.5, 29.0], "elements": "Si O O O O O O O O O Si Si O Si O O O O O Si O O Si Si Si O O Si O O O O O Si Si Si Si O O O Si O Si O O Si O Si O O O O O O O Si Si O O Si O Si Si O O Si O O O O O Si Hf Hf O Hf Hf O O O Hf O Hf O O O O O O O O O O O Hf Hf O O O O O O O O O O O Hf O O O Hf O Hf Hf O Hf O O Hf O Hf Hf O O Hf O O Hf O O Hf Hf O Hf O O O Hf O Hf O O Hf O O O Al O O La Al O La Al O O Al O O O Al Al O", "tags": "01001000000011111010000110011010001111010101011010101011001001100001111011121212221222222221112211222112122112121211121212221112211121211112122111111111111111111111", "positions_angstrom": [[1.001, 0.464, 6.379], [0.036, 0.576, 10.67], [0.733, 9.462, 5.752], [10.414, 1.648, 6.037], [4.615, 10.71, 13.022], [9.079, 9.995, 8.716], [3.467, 5.588, 7.591], [7.79, 6.24, 5.391], [2.524, 7.428, 5.766], [0.857, 7.606, 7.704], [3.625, 1.691, 6.842], [9.263, 5.832, 5.973], [5.965, 10.638, 15.19], [3.582, 0.344, 11.81], [0.881, 2.005, 12.698], [9.282, 4.494, 12.155], [7.497, 6.521, 11.723], [1.061, 4.887, 7.94], [2.778, 0.503, 15.21], [0.24, 6.236, 8.333], [2.949, 3.075, 7.329], [9.174, 3.035, 8.07], [0.988, 7.881, 6.101], [8.014, 5.016, 11.417], [2.672, 5.321, 11.086], [4.939, 6.402, 5.442], [7.831, 2.153, 6.013], [2.28, 2.839, 12.471], [10.366, 6.438, 9.868], [4.55, 7.909, 7.523], [5.431, 2.036, 10.338], [6.599, 3.22, 8.07], [0.977, 0.293, 7.984], [2.572, 4.368, 8.203], [6.43, 4.246, 13.884], [0.123, 10.21, 9.274], [0.601, 7.593, 10.748], [7.368, 8.992, 10.587], [10.41, 6.859, 5.381], [5.459, 8.001, 12.316], [3.802, 6.824, 6.558], [7.952, 2.358, 10.304], [9.294, 2.764, 6.447], [7.867, 4.807, 9.815], [5.089, 1.95, 6.175], [6.505, 7.698, 11.127], [2.829, 4.378, 9.768], [7.906, 3.385, 9.048], [1.73, 4.304, 11.976], [3.947, 0.714, 8.076], [3.202, 1.923, 11.531], [9.305, 6.053, 7.598], [2.11, 10.196, 12.118], [6.349, 5.993, 7.553], [2.006, 6.814, 11.064], [6.709, 2.276, 11.333], [7.565, 9.588, 9.046], [6.233, 4.165, 5.616], [0.877, 8.883, 9.811], [6.339, 5.727, 5.946], [6.504, 0.295, 8.821], [5.016, 0.733, 9.362], [0.632, 0.439, 12.193], [2.498, 0.951, 5.931], [7.126, 8.416, 8.028], [6.422, 2.822, 6.483], [9.533, 4.225, 5.721], [10.15, 8.062, 11.922], [5.695, 7.148, 9.835], [4.123, 5.521, 11.676], [4.256, 10.27, 10.434], [5.906, 7.376, 8.258], [2.502, 3.436, 18.112], [6.672, 0.729, 18.084], [7.16, 4.507, 17.573], [8.21, 7.452, 23.04], [3.543, 4.803, 15.07], [1.207, 8.706, 21.455], [0.736, 2.282, 18.255], [1.21, 0.732, 21.65], [2.959, 10.118, 21.939], [4.709, 8.706, 21.457], [4.432, 1.576, 15.422], [-0.538, 6.302, 23.463], [2.959, 3.496, 23.41], [8.21, 5.98, 21.654], [-0.54, 8.742, 23.412], [4.708, 3.456, 21.454], [6.455, 3.494, 23.409], [6.459, 8.745, 23.415], [2.961, 1.055, 23.464], [1.645, 5.125, 18.453], [2.95, 9.874, 19.744], [9.575, 6.654, 17.788], [2.96, 4.867, 21.939], [-0.54, 10.117, 21.942], [4.553, 5.551, 16.513], [2.947, 3.169, 13.88], [-0.54, 3.494, 23.408], [6.458, 1.055, 23.468], [1.21, 3.457, 21.454], [6.543, 4.96, 19.911], [9.601, 4.586, 19.664], [2.96, 6.305, 23.466], [8.324, 7.476, 15.312], [8.209, 8.707, 21.457], [4.711, 0.731, 21.65], [1.328, 0.492, 19.16], [3.094, 6.772, 13.978], [4.708, 5.981, 21.65], [1.672, 5.352, 15.473], [6.459, 10.117, 21.944], [4.253, 4.1, 18.908], [1.211, 7.452, 23.037], [4.656, 8.961, 19.25], [-0.129, 1.742, 15.615], [7.86, 3.581, 19.308], [8.208, 0.73, 21.654], [5.413, 5.519, 13.919], [4.71, 2.202, 23.037], [8.045, 9.834, 17.181], [8.209, 2.203, 23.039], [4.709, 7.452, 23.04], [6.458, 6.306, 23.464], [8.378, 2.01, 17.972], [0.967, 10.531, 15.484], [5.154, 1.6, 17.244], [-0.54, 1.055, 23.464], [1.211, 2.204, 23.037], [7.812, 4.611, 14.642], [-0.418, 10.173, 19.794], [8.24, 5.835, 16.442], [6.458, 4.868, 21.939], [5.567, 3.051, 14.499], [-0.54, 4.868, 21.938], [3.254, 3.146, 16.323], [6.307, 2.135, 19.588], [-0.104, 6.371, 13.954], [6.864, 8.856, 15.981], [1.212, 5.982, 21.647], [9.493, 8.303, 13.77], [2.956, 8.746, 23.409], [8.209, 3.456, 21.455], [5.461, 5.646, 18.227], [4.46, 7.1, 19.08], [6.48, 9.9, 19.725], [1.105, 10.191, 17.406], [4.639, 2.646, 19.843], [6.75, 3.881, 12.153], [7.578, 9.261, 13.862], [10.343, 4.06, 14.124], [4.487, 6.676, 12.909], [3.041, 1.949, 19.456], [8.702, 8.463, 19.052], [-0.045, 5.209, 18.264], [0.741, 8.492, 15.021], [6.876, 7.12, 17.347], [6.346, 10.472, 13.452], [9.786, 4.238, 16.837], [5.428, 9.436, 17.452], [7.014, 1.259, 12.49], [1.436, 6.879, 14.653], [9.871, 2.446, 17.122], [10.326, 10.293, 13.455]]}, "run_times": ["melt and quench of 2 cells with the learned potential PET-MAD, 64 runs (164 atoms): 3,128 to 5,920 s each on 4 vCPUs (AMD EPYC).", "r²SCAN relaxation, 128 runs (164 atoms): 128 to 1,549 s each on 16 vCPUs (AMD EPYC, Intel Xeon).", "HSE06 single point, 4 runs (164 atoms): 584 to 747 s each on 16 vCPUs (Intel Xeon)."]}